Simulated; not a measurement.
{"formula": "FeVO4", "space_group": "P2/c", "property": "altermagnetism and spin splitting", "method": {"name": "r²SCAN+U (U = 2.5 eV on Fe and 1 eV on V)", "program": "dft", "known_error": "Its classing of a given order agreed with a second analysis for all 137 antiferromagnets in our tests, so it is as sure as the calculated order and structure."}, "notes": ["The remaining notes are on the crystal's structure and ground state.", "In our tests on oxides, the gap in r²SCAN with a U missed measured ones by 0.5 eV on average, and was about as often too wide as too narrow.", "r²SCAN+U can choose the wrong magnetic order, or give one to a crystal that really has none."], "caution": "The crystal's structure or ground state is in some doubt; see the notes after the results.", "structure": {"cell": {"a": 4.504, "b": 5.512, "c": 4.796, "beta": 90.55}, "sites": [["Fe", "2e", 0, 0.1818, 0.25], ["V", "2f", 0.5, 0.6808, 0.25], ["O", "4g", 0.242, 0.124, 0.597], ["O", "4g", 0.28, 0.389, 0.0636]], "relaxed_in": "r²SCAN+U (U = 2.5 eV on Fe and 1 eV on V)", "starting_structure": "a calculated one from the Open Quantum Materials Database"}, "values": {"is_altermagnet": false, "largest_spin_moment_within_a_sphere_μB": 3.9}, "measured": ["Measured on FeVO4 (P-1): ordered moment 4.51 μB (for Fe, the largest of three sites, along the ellipse's major axis, at 2 K, by neutron diffraction)."], "ground_state": {"method": "r²SCAN+U", "program": "dft", "energy_above_hull_meV_per_atom": 31, "magnetic_order": "antiferromagnetic"}, "notes_on_the_results": {"notes": ["In the calculated order, spins are parallel out to 4.25 Å, and opposed in all of the Fe–Fe pairs at 4.50 Å and in none at 4.80 Å. The real crystal's pattern can be another.", "It isn't an altermagnet, since a translation takes one spin's atoms to the other's, which makes the two spins' bands the same at every k-point. None of the orders that were searched is one.", "The remaining notes are on the crystal's structure and ground state.", "Another structure of this formula, a measured one (COD 1525160) in space group P-1, lies 30 meV per atom below the crystal."]}}